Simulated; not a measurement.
{"formula": "BiSc6Se5", "space_group": "C2/m", "property": "electric field gradients and quadrupole couplings", "method": {"name": "r²SCAN", "program": "dft", "known_error": "In our tests on 74 crystals, 83 quadrupole couplings of various elements lay typically 10% from the measured ones, and within 25% four times in five, though small ones can be far off."}, "notes": ["Spin–orbit coupling is left out, which can move the gradients at and beside Bi. In our tests it moved some heavy elements' by next to nothing, and Bi's in Bi₂Se₃ by over half."], "caution": "Some of these results are doubtful; see the notes after them.", "structure": {"cell": {"a": 6.793, "b": 11.778, "c": 6.828, "beta": 109.52}, "sites": [["Bi", "2a", 0, 0, 0], ["Sc", "4i", 0.2628, 0, 0.7393], ["Sc", "8j", 0.2362, 0.3267, 0.735], ["Se", "2d", 0, 0.5, 0.5], ["Se", "4g", 0, 0.3319, 0], ["Se", "4h", 0, 0.161, 0.5]], "relaxed_in": "r²SCAN", "starting_structure": "a calculated one from the Alexandria database"}, "values": {"sites": null}, "ground_state": {"method": "r²SCAN", "program": "dft", "energy_above_hull_meV_per_atom": 54, "magnetic_order": "none"}, "notes_on_the_results": {"notes": ["The gradients are for atoms at rest. Vzz is the tensor's principal value of largest size, in 10²¹ V/m², and η its asymmetry. C_Q is the size of eQVzz/h, for ²⁰⁹Bi, which has spin 9/2 and Q = −422 mb (arXiv:2503.19488). A site's number counts its element's sites in the structure's order. None is given as a value, since a gradient at Bi didn't settle.", "The gradient at Bi didn't settle, since its Vzz of about +0.54 changes by 0.56 on a coarser mesh of k-points.", "Vzz at other sites: Sc1 −1.54, Sc2 −1.36, Se1 +3.52, Se2 +2.16, Se3 +2.22.", "At another element's site that isn't called unsure, a coarser mesh of k-points may change the gradient by up to a quarter, or by 0.04 × 10²¹ V/m² where it is small."]}, "run_times": {"this_property": ["r²SCAN single point with electric field gradients, 2 runs (12 atoms, 800 eV cutoff): 33 s (360 k-points) and 61 s (768 k-points) on 16 vCPUs (AMD EPYC)."]}}